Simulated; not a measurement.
{"series": "Wet etching of Hf(OH)₃–NH₂, with 3 further water molecules", "what_changes": "the etchant", "about": "These values are gathered from the members' own records, and the series may have further members that aren't given here. A pair of members is compared in the methods that have both. The methods disagree on it if two put it in opposite orders, each by more than any stated margin, and it's otherwise too close to tell if one is within that margin. Signs are counted likewise. A percentage is null where the mean size is within the margin. Agreement between methods doesn't show that they're right.", "quantities": [{"quantity": "the free-energy barrier at 25 °C, in kJ/mol, as the largest rise from the separate reactants, their complex or an intermediate", "methods_and_checks": ["Each cluster is a free molecule, whose name gives the bond that breaks after a dash, or as atoms 1 and 2 of its SMILES, and one step's rate isn't a film's etch rate. The functionals' values are def2-TZVPD single points by PySCF 2.15.1, in SMD water unless another continuum is named, on B3LYP-D4's structures, which a learned potential proposed, and with B3LYP-D4's vibrations. Any CCSD(T) is Psi4 1.11's DLPNO, with MP2's correction to the basis limit and ωB97M-V's solvation. The separate reactants are the cluster alone, and the etchant with its waters, each at 1 mol/L but for water, which is pure. Every method's barrier is along the path whose top is the lowest found by ωB97M-V, though it may start from a minimum beside that path, and every method's highest free energy is on that same path, which needn't be the lowest by the other methods. These calculations missed their check against measurements. ωB97M-V's barriers are 13 kJ/mol (17%) off on average for molecules in water, and order 49 of 53 clearly different pairs rightly, but its differences are about as far off as the measured ones are large. Against films' etch rates it's 27 kJ/mol (30%) off for Si, Ge and their compounds, and 44 (54%) too low for metals' oxides. It orders only 24 of 35 clear pairs of films rightly, and wrongly makes nitride faster than silica in dilute HF, and Ge slower than Si in H₂O₂.", "A metal starts with at most four neighbours here, fewer than it has in many solids, and so may react far more easily than its film. Its levels include its uptake of water, which is taken to be fast, so they aren't like for like with a nonmetal's. It can take up only the case's own few waters, which it shares with any second metal, so it may still have too few.", {"for": ["OH⁻", "H₃O⁺ (hydrolysis)"], "about": "Water's own path also runs in such a bath, so a barrier above water's doesn't mean that this etchant slows the step."}, {"for": ["HF with H₃O⁺", "HCl"], "about": "The etchant's parts start together, and the cost of bringing them together from a dilute bath is left out."}], "members": [{"member": "water", "note": "Hydrolysis.", "ωB97M-V": 46.5, "PBE0-D3(BJ)": 53.3, "r²SCAN-D4": 46.7, "LC-ωPBE-D3(BJ)": 53.1, "ωB97M-V in C-PCM": 50.1}, {"member": "OH⁻", "note": "Hydrolysis.", "ωB97M-V": 47.0, "PBE0-D3(BJ)": 44.0, "r²SCAN-D4": 43.0, "LC-ωPBE-D3(BJ)": 49.5, "CCSD(T)": 50.1, "ωB97M-V in C-PCM": 50.3}, {"member": "H₃O⁺ (hydrolysis)", "note": "Hydrolysis.", "ωB97M-V": 42.9, "PBE0-D3(BJ)": 50.1, "r²SCAN-D4": 43.6, "LC-ωPBE-D3(BJ)": 49.3, "ωB97M-V in C-PCM": 49.3}, {"member": "HF", "note": "Binding first.", "ωB97M-V": 50.5, "PBE0-D3(BJ)": 57.8, "r²SCAN-D4": 50.8, "LC-ωPBE-D3(BJ)": 57.7, "CCSD(T)": 54.5, "ωB97M-V in C-PCM": 56.4}, {"member": "F⁻", "note": "Binding first.", "ωB97M-V": 45.9, "PBE0-D3(BJ)": 42.1, "r²SCAN-D4": 40.7, "LC-ωPBE-D3(BJ)": 48.4, "CCSD(T)": 48.7, "ωB97M-V in C-PCM": 53.2}, {"member": "HF₂⁻", "note": "Binding first.", "ωB97M-V": 53.0, "PBE0-D3(BJ)": 50.8, "r²SCAN-D4": 49.2, "LC-ωPBE-D3(BJ)": 56.0, "ωB97M-V in C-PCM": 64.9}, {"member": "HF with H₃O⁺", "note": "Binding first. Its zero leaves out the coming together of HF and H₃O⁺ from a dilute bath, whose free energy is +21 kJ/mol by ωB97M-V at 1 mol/L, from three waters round each.", "ωB97M-V": 40.2, "PBE0-D3(BJ)": 45.3, "r²SCAN-D4": 40.3, "LC-ωPBE-D3(BJ)": 45.0, "ωB97M-V in C-PCM": 43.8}, {"member": "HCl", "note": "Binding first. Its zero leaves out the coming together of Cl⁻ and H₃O⁺ from a dilute bath, whose free energy is +22 kJ/mol by ωB97M-V at 1 mol/L, from three waters round each.", "ωB97M-V": 64.5, "PBE0-D3(BJ)": 57.8, "r²SCAN-D4": 60.1, "LC-ωPBE-D3(BJ)": 63.6, "ωB97M-V in C-PCM": 66.1}, {"member": "H₂O₂, keeping its O–O bond", "note": "Binding first.", "ωB97M-V": 51.0, "PBE0-D3(BJ)": 47.6, "r²SCAN-D4": 50.4, "LC-ωPBE-D3(BJ)": 53.6, "ωB97M-V in C-PCM": 56.3}], "agreement": {"margin": 4.0, "all methods": {"on_each_member's_sign": {"agree": 9, "disagree": 0}, "on_each_pair's_order": {"agree": 12, "disagree": 3, "too_close_to_tell": 21}}, "PBE0-D3(BJ) against ωB97M-V": {"on_each_member's_sign": {"agree": 9, "disagree": 0}, "on_each_pair's_order": {"agree": 15, "disagree": 2, "too_close_to_tell": 19}, "mean_difference": 0.811, "mean_absolute_difference_as_percent_of_the_mean_size": 10.3, "mean_absolute_difference_in_changes_between_members_as_percent_of_their_mean_size": 82.9}, "r²SCAN-D4 against ωB97M-V": {"on_each_member's_sign": {"agree": 9, "disagree": 0}, "on_each_pair's_order": {"agree": 19, "disagree": 0, "too_close_to_tell": 17}, "mean_difference": -1.86, "mean_absolute_difference_as_percent_of_the_mean_size": 4.4, "mean_absolute_difference_in_changes_between_members_as_percent_of_their_mean_size": 35.3}, "LC-ωPBE-D3(BJ) against ωB97M-V": {"on_each_member's_sign": {"agree": 9, "disagree": 0}, "on_each_pair's_order": {"agree": 20, "disagree": 0, "too_close_to_tell": 16}, "mean_difference": 3.86, "mean_absolute_difference_as_percent_of_the_mean_size": 8.3, "mean_absolute_difference_in_changes_between_members_as_percent_of_their_mean_size": 38.6}, "ωB97M-V in C-PCM against ωB97M-V": {"on_each_member's_sign": {"agree": 9, "disagree": 0}, "on_each_pair's_order": {"agree": 20, "disagree": 0, "too_close_to_tell": 16}, "mean_difference": 5.43, "mean_absolute_difference_as_percent_of_the_mean_size": 11.1, "mean_absolute_difference_in_changes_between_members_as_percent_of_their_mean_size": 43.1}, "CCSD(T) against ωB97M-V": {"on_each_member's_sign": {"agree": 3, "disagree": 0}, "on_each_pair's_order": {"agree": 1, "disagree": 0, "too_close_to_tell": 2}, "mean_difference": 3.3, "mean_absolute_difference_as_percent_of_the_mean_size": 6.9, "mean_absolute_difference_in_changes_between_members_as_percent_of_their_mean_size": null}}}, {"quantity": "the path's highest free energy above the separate reactants at 25 °C, in kJ/mol", "methods_and_checks": ["Each cluster is a free molecule, whose name gives the bond that breaks after a dash, or as atoms 1 and 2 of its SMILES, and one step's rate isn't a film's etch rate. The functionals' values are def2-TZVPD single points by PySCF 2.15.1, in SMD water unless another continuum is named, on B3LYP-D4's structures, which a learned potential proposed, and with B3LYP-D4's vibrations. Any CCSD(T) is Psi4 1.11's DLPNO, with MP2's correction to the basis limit and ωB97M-V's solvation. The separate reactants are the cluster alone, and the etchant with its waters, each at 1 mol/L but for water, which is pure. Every method's barrier is along the path whose top is the lowest found by ωB97M-V, though it may start from a minimum beside that path, and every method's highest free energy is on that same path, which needn't be the lowest by the other methods. These calculations missed their check against measurements. ωB97M-V's barriers are 13 kJ/mol (17%) off on average for molecules in water, and order 49 of 53 clearly different pairs rightly, but its differences are about as far off as the measured ones are large. Against films' etch rates it's 27 kJ/mol (30%) off for Si, Ge and their compounds, and 44 (54%) too low for metals' oxides. It orders only 24 of 35 clear pairs of films rightly, and wrongly makes nitride faster than silica in dilute HF, and Ge slower than Si in H₂O₂.", "A metal starts with at most four neighbours here, fewer than it has in many solids, and so may react far more easily than its film. Its levels include its uptake of water, which is taken to be fast, so they aren't like for like with a nonmetal's. It can take up only the case's own few waters, which it shares with any second metal, so it may still have too few.", {"for": ["OH⁻", "H₃O⁺ (hydrolysis)"], "about": "Water's own path also runs in such a bath, so a barrier above water's doesn't mean that this etchant slows the step."}, {"for": ["HF with H₃O⁺", "HCl"], "about": "The etchant's parts start together, and the cost of bringing them together from a dilute bath is left out."}], "members": [{"member": "water", "ωB97M-V": -75.3, "PBE0-D3(BJ)": -55.4, "r²SCAN-D4": -75.8, "LC-ωPBE-D3(BJ)": -69.7, "ωB97M-V in C-PCM": -89.5}, {"member": "OH⁻", "ωB97M-V": -102.6, "PBE0-D3(BJ)": -84.6, "r²SCAN-D4": -100.1, "LC-ωPBE-D3(BJ)": -95.2, "CCSD(T)": -99.6, "ωB97M-V in C-PCM": -118.8}, {"member": "H₃O⁺ (hydrolysis)", "ωB97M-V": -94.1, "PBE0-D3(BJ)": -71.5, "r²SCAN-D4": -88.8, "LC-ωPBE-D3(BJ)": -85.6, "ωB97M-V in C-PCM": -108.8}, {"member": "HF", "ωB97M-V": -88.4, "PBE0-D3(BJ)": -70.4, "r²SCAN-D4": -89.8, "LC-ωPBE-D3(BJ)": -87.0, "CCSD(T)": -77.9, "ωB97M-V in C-PCM": -98.6}, {"member": "F⁻", "ωB97M-V": -70.4, "PBE0-D3(BJ)": -51.5, "r²SCAN-D4": -73.3, "LC-ωPBE-D3(BJ)": -63.2, "CCSD(T)": -63.2, "ωB97M-V in C-PCM": -88.4}, {"member": "HF₂⁻", "ωB97M-V": -69.8, "PBE0-D3(BJ)": -54.5, "r²SCAN-D4": -78.5, "LC-ωPBE-D3(BJ)": -66.2, "ωB97M-V in C-PCM": -84.1}, {"member": "HF with H₃O⁺", "ωB97M-V": -132.3, "PBE0-D3(BJ)": -111.0, "r²SCAN-D4": -126.3, "LC-ωPBE-D3(BJ)": -129.9, "ωB97M-V in C-PCM": -150.8}, {"member": "HCl", "ωB97M-V": -98.1, "PBE0-D3(BJ)": -87.7, "r²SCAN-D4": -93.6, "LC-ωPBE-D3(BJ)": -98.7, "ωB97M-V in C-PCM": -119.9}, {"member": "H₂O₂, keeping its O–O bond", "ωB97M-V": -79.0, "PBE0-D3(BJ)": -71.2, "r²SCAN-D4": -92.9, "LC-ωPBE-D3(BJ)": -73.8, "ωB97M-V in C-PCM": -90.8}], "agreement": {"margin": 4.0, "all methods": {"on_each_member's_sign": {"agree": 9, "disagree": 0}, "on_each_pair's_order": {"agree": 24, "disagree": 2, "too_close_to_tell": 10}}, "PBE0-D3(BJ) against ωB97M-V": {"on_each_member's_sign": {"agree": 9, "disagree": 0}, "on_each_pair's_order": {"agree": 27, "disagree": 0, "too_close_to_tell": 9}, "mean_difference": 16.9, "mean_absolute_difference_as_percent_of_the_mean_size": 18.8, "mean_absolute_difference_in_changes_between_members_as_percent_of_their_mean_size": 25.0}, "r²SCAN-D4 against ωB97M-V": {"on_each_member's_sign": {"agree": 9, "disagree": 0}, "on_each_pair's_order": {"agree": 26, "disagree": 1, "too_close_to_tell": 9}, "mean_difference": -1.01, "mean_absolute_difference_as_percent_of_the_mean_size": 5.6, "mean_absolute_difference_in_changes_between_members_as_percent_of_their_mean_size": 34.4}, "LC-ωPBE-D3(BJ) against ωB97M-V": {"on_each_member's_sign": {"agree": 9, "disagree": 0}, "on_each_pair's_order": {"agree": 30, "disagree": 0, "too_close_to_tell": 6}, "mean_difference": 4.52, "mean_absolute_difference_as_percent_of_the_mean_size": 5.2, "mean_absolute_difference_in_changes_between_members_as_percent_of_their_mean_size": 16.2}, "ωB97M-V in C-PCM against ωB97M-V": {"on_each_member's_sign": {"agree": 9, "disagree": 0}, "on_each_pair's_order": {"agree": 30, "disagree": 0, "too_close_to_tell": 6}, "mean_difference": -15.5, "mean_absolute_difference_as_percent_of_the_mean_size": 17.2, "mean_absolute_difference_in_changes_between_members_as_percent_of_their_mean_size": 18.7}, "CCSD(T) against ωB97M-V": {"on_each_member's_sign": {"agree": 3, "disagree": 0}, "on_each_pair's_order": {"agree": 3, "disagree": 0}, "mean_difference": 6.9, "mean_absolute_difference_as_percent_of_the_mean_size": 7.9, "mean_absolute_difference_in_changes_between_members_as_percent_of_their_mean_size": 23.3}}}, {"quantity": "the free energy of the whole reaction with the neutral reagent, between separate molecules with no explicit water at 25 °C, in kJ/mol", "methods_and_checks": ["Each cluster is a free molecule, whose name gives the bond that breaks after a dash, or as atoms 1 and 2 of its SMILES, and one step's rate isn't a film's etch rate. The functionals' values are def2-TZVPD single points by PySCF 2.15.1, in SMD water unless another continuum is named, on B3LYP-D4's structures, which a learned potential proposed, and with B3LYP-D4's vibrations. Any CCSD(T) is Psi4 1.11's DLPNO, with MP2's correction to the basis limit and ωB97M-V's solvation. The separate reactants are the cluster alone, and the etchant with its waters, each at 1 mol/L but for water, which is pure.", "Against eight measured equilibria, ωB97M-V's net reactions are 28 kJ/mol (109%) too favourable for the four in which HF replaces a borate's OH, and 6 (47%) off on average for the rest.", {"for": ["HF"], "about": "Against the NBS tables (Wagman et al., J. Phys. Chem. Ref. Data 11, Suppl. 2, 1982), ωB97M-V in SMD hydrates a lone HF 14 kJ/mol (43%) too weakly, and a water 4 kJ/mol (16%) too strongly, which by itself makes the side with HF too high."}], "members": [{"member": "water", "ωB97M-V": -71.0, "PBE0-D3(BJ)": -68.7, "r²SCAN-D4": -73.1, "LC-ωPBE-D3(BJ)": -71.9, "CCSD(T)": -71.5, "ωB97M-V in C-PCM": -69.5}, {"member": "HF", "ωB97M-V": -125.4, "PBE0-D3(BJ)": -122.3, "r²SCAN-D4": -129.6, "LC-ωPBE-D3(BJ)": -128.9, "CCSD(T)": -124.9, "ωB97M-V in C-PCM": -118.0}, {"member": "HCl", "ωB97M-V": -112.6, "PBE0-D3(BJ)": -114.6, "r²SCAN-D4": -116.5, "LC-ωPBE-D3(BJ)": -112.1, "CCSD(T)": -113.3, "ωB97M-V in C-PCM": -110.7}, {"member": "H₂O₂, keeping its O–O bond", "ωB97M-V": -72.8, "PBE0-D3(BJ)": -67.5, "r²SCAN-D4": -79.7, "LC-ωPBE-D3(BJ)": -69.3, "CCSD(T)": -78.5, "ωB97M-V in C-PCM": -73.5}], "agreement": {"margin": 4.0, "all methods": {"on_each_member's_sign": {"agree": 4, "disagree": 0}, "on_each_pair's_order": {"agree": 5, "disagree": 0, "too_close_to_tell": 1}}, "PBE0-D3(BJ) against ωB97M-V": {"on_each_member's_sign": {"agree": 4, "disagree": 0}, "on_each_pair's_order": {"agree": 5, "disagree": 0, "too_close_to_tell": 1}, "mean_difference": 2.18, "mean_absolute_difference_as_percent_of_the_mean_size": 3.3, "mean_absolute_difference_in_changes_between_members_as_percent_of_their_mean_size": 11.2}, "r²SCAN-D4 against ωB97M-V": {"on_each_member's_sign": {"agree": 4, "disagree": 0}, "on_each_pair's_order": {"agree": 5, "disagree": 0, "too_close_to_tell": 1}, "mean_difference": -4.27, "mean_absolute_difference_as_percent_of_the_mean_size": 4.5, "mean_absolute_difference_in_changes_between_members_as_percent_of_their_mean_size": 7.2}, "LC-ωPBE-D3(BJ) against ωB97M-V": {"on_each_member's_sign": {"agree": 4, "disagree": 0}, "on_each_pair's_order": {"agree": 5, "disagree": 0, "too_close_to_tell": 1}, "mean_difference": -0.1, "mean_absolute_difference_as_percent_of_the_mean_size": 2.2, "mean_absolute_difference_in_changes_between_members_as_percent_of_their_mean_size": 11.0}, "CCSD(T) against ωB97M-V": {"on_each_member's_sign": {"agree": 4, "disagree": 0}, "on_each_pair's_order": {"agree": 5, "disagree": 0, "too_close_to_tell": 1}, "mean_difference": -1.6, "mean_absolute_difference_as_percent_of_the_mean_size": 1.9, "mean_absolute_difference_in_changes_between_members_as_percent_of_their_mean_size": 9.3}, "ωB97M-V in C-PCM against ωB97M-V": {"on_each_member's_sign": {"agree": 4, "disagree": 0}, "on_each_pair's_order": {"agree": 5, "disagree": 0, "too_close_to_tell": 1}, "mean_difference": 2.52, "mean_absolute_difference_as_percent_of_the_mean_size": 3.0, "mean_absolute_difference_in_changes_between_members_as_percent_of_their_mean_size": 12.2}}}]}